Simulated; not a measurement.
{"formula": "AlTi7N8", "space_group": "Fm-3m", "property": "dilute substitutional solute", "of": {"solute": "Ni"}, "method": {"name": "r²SCAN supercell, relaxed in a fixed cell and corrected for its strain", "program": "dft", "known_error": "In pure non-magnetic metals, plain r²SCAN missed 22 measured heats of solution by 0.13 eV on average and up to 0.5, 32 changes of volume by 0.6 Å³ and up to 3.8, with transition metals' the worst, and 18 bindings with a vacancy by 0.07 eV and up to 0.2, and all three heats at saturation were 0.3 to 0.7 eV too high; no compound was checked."}, "notes": ["One atom of Ni took the place of one of Al or Ti or N in a supercell of 96 atoms that repeats every 10.3 Å, and the atoms were relaxed in the fixed cell. Each of five unlike sites was calculated.", "No site between the atoms was calculated. Each relaxation kept its starting symmetry, so a lower form with less would have been missed. Zero-point motion and the entropy of vibrations are left out.", "An element's sites are numbered in the order in which the structure lists them."], "values": {"replaces": "Al", "heat_of_solution_from_its_element_eV": 0.41, "chemical_potential_of_the_replaced_atom_for_that_heat_from_its_element_eV": -2.23, "heat_of_solution_at_saturation_eV": 0.41, "change_of_volume_Å3_per_solute_atom": 1.4, "solute_moment_μB": 1.5}, "structure": {"cell": {"a": 8.427}, "sites": [["Al", "4a", 0, 0, 0], ["Ti", "4b", 0.5, 0.5, 0.5], ["Ti", "24d", 0, 0.25, 0.25], ["N", "8c", 0.25, 0.25, 0.25], ["N", "24e", 0.2422, 0, 0]], "relaxed_in": "r²SCAN", "starting_structure": "an ordered model of a disordered alloy, made by putting other elements into a structure from the Materials Project or the Crystallography Open Database and relaxing it with the learned potential PET-OMat"}, "ground_state": {"method": "r²SCAN", "program": "dft", "energy_above_hull_meV_per_atom": 72, "magnetic_order": "none"}, "notes_on_the_results": {"notes": ["Its heat of solution on Al is 0.41 eV, counted from ferromagnetic fcc Ni (space group Fm-3m). That is for the growth of the host that favours the solute most, with a chemical potential, counted from the element at 0 K, of −2.23 eV for Al, in equilibrium with N₂ gas at 1000 K and 1 bar and solid TiN from the Materials Project. It would be 1.04 eV on Ti1, 1.28 eV on Ti2, 2.90 eV on N1 and 3.18 eV on N2, in the growth that favours each. So those differences aren't site preferences. In a growth in which the host is poorest in Al, the Ni prefers the site of Al to that of Ti1 by 0.64 eV. In a growth in which the host is poorest in Ti, the Ni prefers the site of Al to that of Ti1 by 0.64 eV. In a growth in which the host is poorest in N, the Ni prefers the site of Al to that of Ti1 by 0.64 eV. None of the compounds of Ni that were calculated would form first in that growth, so the heat at saturation is the same. The higher that is, the less dissolves. The host lies 72 meV per atom above its competing phases, which set the chemical potentials. Its own atoms' are on average that much higher, and one element's may be several times that, which would shift the heats.", "Relaxing moves the nearest atoms: 6 N by 0.09 Å outwards on average. By the cell's stress and the host's bulk modulus, each atom of Ni would swell the crystal by 1.4 Å³, or 16% of a mean atom's volume. The Ni has a moment of 1.48 μB. A real solute's may fluctuate or be screened, which this calculation can't show, and its size and heat depend on it. The cell has a net moment of 2.29 μB, along the solute's."]}, "run_times": {"this_property": ["Choice of a supercell: 2 s on 16 vCPUs (AMD EPYC).", "r²SCAN single point, 3 runs (16 atoms, 1,152 k-points): 58 to 66 s each on 4 vCPUs (AMD EPYC), summing to 3.0 min.", "r²SCAN single point, 10 runs (96 atoms): from 87 s (3×3×3 k-mesh, spin-polarised) to 13 min (192 k-points, spin-polarised) on 16 vCPUs, summing to 58 min.", "r²SCAN relaxation in a fixed cell, 17 runs (96 atoms, 3×3×3 k-mesh): from 43 s (4 steps) to 4.9 min (spin-polarised, 6 steps) on 16 vCPUs (AMD EPYC), summing to 44 min.", "Together these used 27 vCPU-hours.", "Its runs, timed or not, include those on the perfect crystal, but not any shared ones behind its elements' energies and its competing phases."]}}